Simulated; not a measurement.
{"material": "Sb(0001) on CaMoO₄(001) (scheelite structure)", "family": "metal films on oxides and halides", "design": {"metal": "Sb(0001)", "substrate": "CaMoO4(001)"}, "interface": "Sb(0001) on CaMoO₄(001) (scheelite structure)", "metal_structure": "α-arsenic", "model": "A clean film on a clean face, at 0 K. It is strained to a common cell with at least six of its atoms to a layer, and never to a smaller one or a multiple of that, even where the two lattices match, so it usually meets the face at many different sites. The work of adhesion is the work to part them, or twice the metal's surface energy if that is less. The contact angle follows from it by the Young–Dupré equation.", "method": "r²SCAN+rVV10 with PAW at 450 eV, in the DFT code. The learned potential PET-MAD searched for the face's reconstruction and the film's placing, and DFT relaxed the lowest that it found, with the ceramic's lower half held and the film's outer layers rigid. There is no dipole correction. The metal's surface energy is for the film's own strain, by r²SCAN+rVV10, with its own PAW datasets and a smooth cutoff centred on 300 eV. The crystal was strained in the plane as the film is, and its planes' spacing was relaxed. A slab of eight such planes, with one cell in the plane and so no room to reconstruct, was relaxed along its normal, and counted from that crystal. Left free, its planes had moved sideways by under 0.5 Å. With no strain that method gives 0.29 J/m², against 0.30 at 450 eV in the DFT code. Each material's crystal, the ceramic's surface energy and an insulator's band edges were calculated once beforehand, and aren't among this design's timed runs. The crystals and edges are from the DFT code, and a surface energy whose method isn't given above is from the DFT code.", "check_against_measurements": {"summary": "The work of adhesion was compared with published wetting, mostly read at second hand (Harding 1970, Ogino 1973, Li 1992, Gladkikh 2015, and others). Nearly all is of liquid drops, whose works were divided by 0.78, the median ratio of the liquids' measured tensions to the calculated surface energies. On 46 pairs, changes were 0.73 J/m² off, against 0.84 for predicting none, but changes of substrate alone were no better than predicting none, and Fe, Co and Ni on silica came out about 1 J/m² too low. So the least change is supported only for a change of metal. A single contact angle, fitted to all pairs, does better, at 0.60. Pairs that reacted in the laboratory were left out, though some are allowed here, such as Ti on MgO. The angle was not scored, and the height and the barrier are unchecked. Three pairs that were found later, on Y₂O₃ and BaTiO₃, were missed by 0.4 to 0.6 J/m², and leave those figures nearly as they are. Only 16 of the listed crystals were compared, so the rest are unchecked, as are films of Sb, Bi and compounds.", "properties": {"work of adhesion": {"bar": "missed, with an error in a change of 0.73 J/m² where at most 0.45 was allowed, and 73% of signs right where 80% were needed", "least_change_taken_as_resolved": "0.8 J/m²"}}, "failed": {"a work of adhesion's change between two substrates": "an error in a change of 0.68 J/m², against a bar of 0.45 and 0.60 for predicting no change"}}, "warnings": ["A barrier below about 1 eV may be no barrier at all, since r²SCAN's Fermi level stops near its own conduction edge, which lies up to 0.8 eV below HSE06's.", "There is no Hubbard U, and no spin unless the metal is a magnet, so electrons that pass to the oxide's cations are poorly described."], "caution": "Some of these results are doubtful; see the notes after them.", "work_of_adhesion_J_per_m2": 0.3, "work_to_part_J_per_m2": 0.3, "work_to_part_before_sides_relax_J_per_m2": 0.31, "work_to_part_by_PET_MAD_J_per_m2": 0.17, "given_back_as_sides_relax_J_per_m2": {"film": 0.01, "ceramic": 0.0}, "contact_angle_degrees": 72, "metal_surface_energy_J_per_m2": 0.23, "ceramic_surface_energy_mean_of_both_faces_J_per_m2": 0.72, "first_layer_above_highest_ceramic_atom_angstrom": 2.8, "first_layer_to_nearest_ceramic_atom": {"Sb–O": {"least_angstrom": 3.27, "mean_angstrom": 3.49, "film_atoms": 9, "film_atoms_near_the_least": 6, "near_means_within_angstrom": 0.35}, "Sb–Ca": {"least_angstrom": 3.73, "mean_angstrom": 4.3, "film_atoms": 9, "film_atoms_near_the_least": 4, "near_means_within_angstrom": 0.35}, "Sb–Mo": {"least_angstrom": 3.97, "mean_angstrom": 4.38, "film_atoms": 9, "film_atoms_near_the_least": 5, "near_means_within_angstrom": 0.35}}, "in_the_top_angstrom_of_a_cell_of_the_bare_face": "2 O and 1 Mo", "area_angstrom2": 135.3, "film_principal_strains": [-0.0186, -0.0556], "angle_as_laid_between_film_shortest_in_plane_bond_and_face_shortest_repeat_degrees": 15.9, "k_mesh": [4, 2, 1], "electron_barrier_with_HSE06_edges_eV": 0.64, "ceramic_HSE06_gap_on_its_mesh_eV": 4.86, "barrier_range_over_the_middle_atoms_eV": 0.14, "barrier_definition": "The bulk's HSE06 conduction edge, lined up on the electrostatic potential at the slab's middle atoms, less the slab's r²SCAN+rVV10 Fermi level. The range is the span of those atoms' line-ups. That span is between single sites of a thin, relaxed slab, and isn't the mean's error. In 173 test designs the innermost atoms alone moved the mean by at most about 0.25 eV.", "bulk_HSE06_and_r2SCAN_edges_seconds_on_16_CPUs": 61, "crystals": ["CaMoO₄ is indexed in I41/a, with a = 5.202 Å, c = 11.306 Å, as DFT relaxed it. It started from the Crystallography Open Database's entry 1570754, which PET-MAD relaxed first.", "Sb is indexed in R-3m, with a = 4.328 Å, c = 11.344 Å, as DFT relaxed it. It started from the Crystallography Open Database's entry 9009655, which PET-MAD relaxed first."], "structure_relaxed_by_PET_MAD": {"cell_angstrom": [[5.202, 5.202, 0.0], [-10.404, 15.606, 0.0], [0.0, 0.0, 33.749]], "elements": ["O", "O", "O", "O", "O", "O", "O", "O", "O", "O", "Ca", "Ca", "Ca", "Ca", "Ca", "Mo", "Mo", "Mo", "Mo", "Mo", "O", "O", "O", "O", "O", "O", "O", "O", "O", "O", "O", "O", "O", "O", "O", "O", "O", "O", "O", "O", "Ca", "Ca", "Ca", "Ca", "Ca", "Mo", "Mo", "Mo", "Mo", "Mo", "O", "O", "O", "O", "O", "O", "O", "O", "O", "O", "O", "O", "O", "O", "O", "O", "O", "O", "O", "O", "Ca", "Ca", "Ca", "Ca", "Ca", "Mo", "Mo", "Mo", "Mo", "Mo", "O", "O", "O", "O", "O", "O", "O", "O", "O", "O", "O", "O", "O", "O", "O", "O", "O", "O", "O", "O", "Ca", "Ca", "Ca", "Ca", "Ca", "Mo", "Mo", "Mo", "Mo", "Mo", "O", "O", "O", "O", "O", "O", "O", "O", "O", "O", "Sb", "Sb", "Sb", "Sb", "Sb", "Sb", "Sb", "Sb", "Sb", "Sb", "Sb", "Sb", "Sb", "Sb", "Sb", "Sb", "Sb", "Sb", "Sb", "Sb", "Sb", "Sb", "Sb", "Sb", "Sb", "Sb", "Sb", "Sb", "Sb", "Sb", "Sb", "Sb", "Sb", "Sb", "Sb", "Sb", "Sb", "Sb", "Sb", "Sb", "Sb", "Sb", "Sb", "Sb", "Sb", "Sb", "Sb", "Sb", "Sb", "Sb", "Sb", "Sb", "Sb", "Sb"], "positions_angstrom": [[-4.335, 14.164, 5.501], [-4.335, 19.366, 5.501], [0.867, 3.76, 5.501], [0.867, 8.962, 5.501], [-4.335, 8.962, 5.501], [-0.864, 11.847, 5.5], [-6.066, 11.847, 5.5], [-6.066, 17.049, 5.5], [-0.864, 1.443, 5.5], [-0.864, 6.645, 5.5], [-2.6, 10.404, 6.517], [-2.6, 15.606, 6.517], [-7.802, 15.606, 6.517], [2.602, 5.202, 6.517], [-2.6, 5.202, 6.517], [-5.2, 13.005, 6.484], [-5.2, 18.207, 6.484], [0.002, 2.601, 6.484], [0.002, 7.803, 6.484], [-5.2, 7.803, 6.484], [-1.29, 13.893, 7.385], [-6.492, 13.893, 7.385], [-6.492, 19.095, 7.385], [-1.29, 3.489, 7.385], [-1.29, 8.691, 7.385], [-3.909, 12.116, 7.385], [-3.909, 17.318, 7.385], [1.293, 1.712, 7.385], [1.293, 6.914, 7.385], [-3.909, 6.914, 7.385], [-3.95, 14.765, 8.304], [-9.152, 14.765, 8.304], [1.252, 4.361, 8.304], [1.252, 9.563, 8.304], [-3.95, 9.563, 8.304], [-1.25, 11.244, 8.304], [-6.452, 11.244, 8.304], [-6.452, 16.446, 8.304], [3.952, 6.042, 8.304], [-1.25, 6.042, 8.304], [-2.6, 13.005, 9.239], [-7.802, 13.005, 9.239], [-7.802, 18.207, 9.239], [2.602, 7.803, 9.239], [-2.6, 7.803, 9.239], [-5.201, 10.404, 9.254], [-5.201, 15.606, 9.254], [-10.403, 15.606, 9.254], [0.001, 5.202, 9.254], [0.001, 10.404, 9.254], [-5.996, 9.142, 10.218], [-5.996, 14.344, 10.218], [-5.996, 19.546, 10.218], [-0.794, 3.94, 10.218], [-0.794, 9.142, 10.218], [-4.408, 11.666, 10.218], [-4.408, 16.868, 10.218], [0.794, 1.262, 10.218], [0.794, 6.464, 10.218], [0.794, 11.666, 10.218], [-1.801, 11.656, 11.182], [-7.002, 11.656, 11.172], [-7.0, 16.858, 11.175], [3.4, 6.453, 11.179], [-1.798, 6.455, 11.173], [-3.399, 14.354, 11.171], [-8.599, 14.354, 11.181], [1.802, 3.948, 11.173], [1.805, 9.152, 11.179], [-3.399, 9.151, 11.177], [-5.201, 13.003, 12.103], [-5.197, 18.207, 12.107], [-0.004, 2.599, 12.107], [0.007, 7.802, 12.107], [-0.002, 13.002, 12.109], [-2.6, 10.402, 12.139], [-2.599, 15.605, 12.131], [-7.798, 15.607, 12.138], [2.6, 5.199, 12.136], [-2.595, 5.204, 12.135], [-1.347, 14.763, 13.089], [-6.547, 14.762, 13.094], [3.853, 4.357, 13.095], [-1.345, 4.362, 13.093], [-1.346, 9.559, 13.097], [-3.85, 11.247, 13.096], [-3.848, 16.451, 13.09], [-9.05, 16.452, 13.096], [1.352, 6.044, 13.093], [-3.846, 6.048, 13.095], [-3.889, 13.882, 14.027], [-9.086, 13.883, 14.06], [1.308, 3.481, 14.027], [1.317, 8.678, 14.053], [-3.891, 8.684, 14.036], [-1.309, 12.128, 14.064], [-6.505, 12.134, 14.036], [-6.505, 17.325, 14.032], [3.896, 6.931, 14.056], [-1.298, 6.928, 14.03], [-5.213, 10.405, 14.865], [-5.183, 15.608, 14.864], [-5.207, 20.806, 14.868], [0.005, 5.204, 14.874], [0.013, 10.404, 14.869], [-2.612, 13.007, 14.937], [-7.781, 13.016, 14.941], [-7.806, 18.202, 14.909], [2.608, 7.809, 14.952], [-2.588, 7.811, 14.913], [-3.487, 11.851, 15.937], [-3.426, 17.048, 15.946], [-8.665, 17.038, 15.913], [1.75, 6.642, 15.95], [-3.436, 6.648, 15.925], [-1.766, 14.177, 15.94], [-6.912, 14.179, 15.936], [3.45, 3.75, 15.929], [-1.735, 3.776, 15.946], [-1.733, 8.974, 15.922], [-3.547, 19.126, 18.693], [-4.658, 15.088, 18.638], [-0.57, 16.206, 18.63], [-6.343, 21.96, 18.641], [-7.538, 17.916, 18.748], [-9.312, 24.918, 18.66], [-5.21, 26.054, 18.65], [-12.126, 27.723, 18.691], [-8.153, 28.922, 18.75], [-5.189, 17.376, 20.312], [-1.164, 18.547, 20.188], [-2.309, 14.498, 20.184], [-8.086, 20.3, 20.25], [-4.071, 21.43, 20.331], [-10.974, 23.171, 20.261], [-6.944, 24.318, 20.17], [-8.685, 31.282, 20.299], [-9.836, 27.196, 20.346], [-1.679, 20.917, 22.957], [-2.835, 16.871, 22.957], [-3.991, 12.825, 22.957], [-4.569, 23.807, 22.957], [-5.725, 19.761, 22.957], [-7.459, 26.697, 22.957], [-8.615, 22.651, 22.957], [-10.349, 29.587, 22.957], [-11.505, 25.541, 22.957], [-3.413, 19.183, 24.468], [-4.569, 15.137, 24.468], [-0.523, 16.293, 24.468], [-6.303, 22.073, 24.468], [-7.459, 18.027, 24.468], [-9.193, 24.963, 24.468], [-5.147, 26.119, 24.468], [-12.083, 27.853, 24.468], [-8.037, 29.009, 24.468], [-5.147, 17.449, 26.739], [-1.101, 18.605, 26.739], [-2.257, 14.559, 26.739], [-8.037, 20.339, 26.739], [-3.991, 21.495, 26.739], [-10.927, 23.229, 26.739], [-6.881, 24.385, 26.739], [-8.615, 31.321, 26.739], [-9.771, 27.275, 26.739], [-1.679, 20.917, 28.249], [-2.835, 16.871, 28.249], [-3.991, 12.825, 28.249], [-4.569, 23.807, 28.249], [-5.725, 19.761, 28.249], [-7.459, 26.697, 28.249], [-8.615, 22.651, 28.249], [-10.349, 29.587, 28.249], [-11.505, 25.541, 28.249]]}, "structure_relaxed_by_DFT": {"cell_angstrom": [[5.202, 5.202, 0.0], [-10.404, 15.606, 0.0], [0.0, 0.0, 33.749]], "elements": ["O", "O", "O", "O", "O", "O", "O", "O", "O", "O", "Ca", "Ca", "Ca", "Ca", "Ca", "Mo", "Mo", "Mo", "Mo", "Mo", "O", "O", "O", "O", "O", "O", "O", "O", "O", "O", "O", "O", "O", "O", "O", "O", "O", "O", "O", "O", "Ca", "Ca", "Ca", "Ca", "Ca", "Mo", "Mo", "Mo", "Mo", "Mo", "O", "O", "O", "O", "O", "O", "O", "O", "O", "O", "O", "O", "O", "O", "O", "O", "O", "O", "O", "O", "Ca", "Ca", "Ca", "Ca", "Ca", "Mo", "Mo", "Mo", "Mo", "Mo", "O", "O", "O", "O", "O", "O", "O", "O", "O", "O", "O", "O", "O", "O", "O", "O", "O", "O", "O", "O", "Ca", "Ca", "Ca", "Ca", "Ca", "Mo", "Mo", "Mo", "Mo", "Mo", "O", "O", "O", "O", "O", "O", "O", "O", "O", "O", "Sb", "Sb", "Sb", "Sb", "Sb", "Sb", "Sb", "Sb", "Sb", "Sb", "Sb", "Sb", "Sb", "Sb", "Sb", "Sb", "Sb", "Sb", "Sb", "Sb", "Sb", "Sb", "Sb", "Sb", "Sb", "Sb", "Sb", "Sb", "Sb", "Sb", "Sb", "Sb", "Sb", "Sb", "Sb", "Sb", "Sb", "Sb", "Sb", "Sb", "Sb", "Sb", "Sb", "Sb", "Sb", "Sb", "Sb", "Sb", "Sb", "Sb", "Sb", "Sb", "Sb", "Sb"], "positions_angstrom": [[-4.335, 14.164, 5.501], [-4.335, 19.366, 5.501], [0.867, 3.76, 5.501], [0.867, 8.962, 5.501], [-4.335, 8.962, 5.501], [-0.864, 11.847, 5.5], [-6.066, 11.847, 5.5], [-6.066, 17.049, 5.5], [-0.864, 1.443, 5.5], [-0.864, 6.645, 5.5], [-2.6, 10.404, 6.517], [-2.6, 15.606, 6.517], [-7.802, 15.606, 6.517], [2.602, 5.202, 6.517], [-2.6, 5.202, 6.517], [-5.2, 13.005, 6.484], [-5.2, 18.207, 6.484], [0.002, 2.601, 6.484], [0.002, 7.803, 6.484], [-5.2, 7.803, 6.484], [-1.29, 13.893, 7.385], [-6.492, 13.893, 7.385], [-6.492, 19.095, 7.385], [-1.29, 3.489, 7.385], [-1.29, 8.691, 7.385], [-3.909, 12.116, 7.385], [-3.909, 17.318, 7.385], [1.293, 1.712, 7.385], [1.293, 6.914, 7.385], [-3.909, 6.914, 7.385], [-3.95, 14.765, 8.304], [-9.152, 14.765, 8.304], [1.252, 4.361, 8.304], [1.252, 9.563, 8.304], [-3.95, 9.563, 8.304], [-1.25, 11.244, 8.304], [-6.452, 11.244, 8.304], [-6.452, 16.446, 8.304], [3.952, 6.042, 8.304], [-1.25, 6.042, 8.304], [-2.6, 13.005, 9.239], [-7.802, 13.005, 9.239], [-7.802, 18.207, 9.239], [2.602, 7.803, 9.239], [-2.6, 7.803, 9.239], [-5.201, 10.404, 9.254], [-5.201, 15.606, 9.254], [-10.403, 15.606, 9.254], [0.001, 5.202, 9.254], [0.001, 10.404, 9.254], [-5.996, 9.142, 10.218], [-5.996, 14.344, 10.218], [-5.996, 19.546, 10.218], [-0.794, 3.94, 10.218], [-0.794, 9.142, 10.218], [-4.408, 11.666, 10.218], [-4.408, 16.868, 10.218], [0.794, 1.262, 10.218], [0.794, 6.464, 10.218], [0.794, 11.666, 10.218], [-1.8, 11.644, 11.139], [-7.002, 11.646, 11.134], [-7.0, 16.848, 11.135], [3.401, 6.442, 11.139], [-1.798, 6.444, 11.133], [-3.401, 14.368, 11.133], [-8.601, 14.369, 11.139], [1.799, 3.964, 11.134], [1.803, 9.167, 11.136], [-3.402, 9.166, 11.136], [-5.201, 13.006, 12.102], [-5.196, 18.209, 12.107], [-0.004, 2.601, 12.105], [0.007, 7.805, 12.104], [-0.001, 13.005, 12.107], [-2.601, 10.404, 12.12], [-2.599, 15.607, 12.116], [-7.798, 15.609, 12.12], [2.6, 5.201, 12.119], [-2.596, 5.205, 12.116], [-1.35, 14.752, 13.06], [-6.549, 14.751, 13.061], [3.851, 4.343, 13.064], [-1.348, 4.349, 13.06], [-1.35, 9.546, 13.063], [-3.85, 11.261, 13.063], [-3.846, 16.463, 13.063], [-9.049, 16.465, 13.064], [1.354, 6.058, 13.064], [-3.846, 6.061, 13.063], [-3.892, 13.901, 13.949], [-9.087, 13.902, 13.966], [1.304, 3.5, 13.944], [1.317, 8.698, 13.963], [-3.894, 8.703, 13.954], [-1.309, 12.107, 13.962], [-6.504, 12.114, 13.956], [-6.503, 17.306, 13.952], [3.892, 6.909, 13.968], [-1.296, 6.907, 13.947], [-5.213, 10.403, 14.862], [-5.183, 15.609, 14.862], [-5.209, 20.805, 14.862], [0.004, 5.204, 14.864], [0.01, 10.404, 14.859], [-2.612, 12.996, 14.845], [-7.785, 13.015, 14.852], [-7.81, 18.199, 14.824], [2.603, 7.805, 14.862], [-2.591, 7.806, 14.828], [-3.482, 11.848, 15.839], [-3.432, 17.068, 15.862], [-8.671, 17.051, 15.825], [1.74, 6.659, 15.864], [-3.442, 6.658, 15.836], [-1.762, 14.144, 15.852], [-6.921, 14.167, 15.843], [3.444, 3.732, 15.842], [-1.739, 3.755, 15.855], [-1.736, 8.952, 15.837], [-3.583, 19.143, 18.7], [-4.67, 15.082, 18.59], [-0.571, 16.196, 18.586], [-6.324, 21.942, 18.629], [-7.543, 17.891, 18.776], [-9.332, 24.927, 18.634], [-5.221, 26.043, 18.592], [-12.106, 27.698, 18.708], [-8.184, 28.921, 18.771], [-5.188, 17.345, 20.301], [-1.174, 18.536, 20.131], [-2.324, 14.498, 20.135], [-8.112, 20.299, 20.214], [-4.088, 21.424, 20.36], [-10.979, 23.149, 20.216], [-6.955, 24.311, 20.114], [-8.713, 31.283, 20.292], [-9.836, 27.17, 20.368], [-1.675, 20.92, 22.912], [-2.831, 16.874, 22.912], [-3.987, 12.828, 22.912], [-4.565, 23.81, 22.912], [-5.721, 19.764, 22.912], [-7.455, 26.7, 22.912], [-8.611, 22.654, 22.912], [-10.345, 29.59, 22.912], [-11.501, 25.544, 22.912], [-3.409, 19.186, 24.423], [-4.565, 15.14, 24.423], [-0.519, 16.296, 24.423], [-6.299, 22.076, 24.423], [-7.455, 18.03, 24.423], [-9.189, 24.966, 24.423], [-5.143, 26.122, 24.423], [-12.079, 27.856, 24.423], [-8.033, 29.012, 24.423], [-5.143, 17.452, 26.694], [-1.097, 18.608, 26.694], [-2.253, 14.562, 26.694], [-8.033, 20.342, 26.694], [-3.987, 21.498, 26.694], [-10.923, 23.232, 26.694], [-6.877, 24.388, 26.694], [-8.611, 31.324, 26.694], [-9.767, 27.278, 26.694], [-1.675, 20.92, 28.204], [-2.831, 16.874, 28.204], [-3.987, 12.828, 28.204], [-4.565, 23.81, 28.204], [-5.721, 19.764, 28.204], [-7.455, 26.7, 28.204], [-8.611, 22.654, 28.204], [-10.345, 29.59, 28.204], [-11.501, 25.544, 28.204]]}, "notes_on_the_results": {"warnings": ["To fit the cell, the film's area is reduced by over 5%. The metal's surface energy is that strained film's. The comparison with measurements used unstrained ones, so it doesn't test this one.", "The work to part, the contact angle and any cap on the work of adhesion are the strained film's too. A thick film or a drop would shed the strain, and its values would need a less strained cell."]}, "run_times": ["search of a film's placings with PET-MAD (174 atoms): 154 s on 16 vCPUs (AMD EPYC).", "r²SCAN+rVV10 relaxation of a slab, 5 runs (54 to 174 atoms): 45 to 686 s each on 16 vCPUs (AMD EPYC).", "r²SCAN+rVV10 levels of a slab (174 atoms): 214 s on 16 vCPUs (AMD EPYC).", "r²SCAN+rVV10 relaxation of a metal's crystal and slab, 4 runs (8 atoms): 15 to 90 s each on 16 vCPUs (AMD EPYC, Intel Xeon)."]}